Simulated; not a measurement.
{"material": "amorphous BeHfO₃ on InGaAs₂", "family": "amorphous insulators on silicon, germanium and other cubic channels", "design": {"channel": "InGaAs2", "host": "Hf", "guest": "Be", "share": 0.5, "nitrogen": 0}, "what": "one periodic stack of amorphous BeHfO₃ and InGaAs₂(001), with two interfaces", "formula": "Be32Ga24Hf32In24As40O108", "method": "A stack is periodic, with two abrupt interfaces on InGaAs₂(001), and has no native oxide, interlayer, hydrogen or fixed charge. Both of the channel's faces end in Ga and In. The insulator has just enough extra anions to take the electrons of the faces' cut bonds. The channel is an unstrained, ordered cell of eight atoms, and not a random alloy. The insulator was melted and quenched between the faces by the learned potential PET-MAD, with every mass set to 25 u, under restraints that keep the channel whole, its back bonds free of anions, the anions apart and the film unpolarised. Then r²SCAN relaxed it for up to about eight steps at one k-point, with the channel's inner planes held, and lined up the two sides by the potentials at their atoms. The insulator's edges are medians over 6 cells of the glass alone, which PET-MAD quenched and r²SCAN relaxed. They are from PBE0 with 1/ε∞ of exact exchange, in one snapshot of PET-MAD's zero-point and 300 K vibrations. The channel's edges are HSE06's at r²SCAN's lattice, with the valence edge raised as spin–orbit coupling raises r²SCAN's. The code is our DFT code, but for the channel's lattice and spin–orbit shift and the glass's ε∞, which are VASP's.", "check_against_measurements": {"summary": "This method failed its check, against internal photoemission from one group on 12 channels and photoemission from seven groups on silicon. Between channels, a change in the insulator's conduction edge over the channel's valence edge was 0.68 eV off (root mean square), where 0.5 was allowed and predicting no change gives 0.70. A change of insulator was 0.69 eV off for electrons, against 0.64, and 0.87 for holes, against 0.92. Without silica, both were about twice as far off as predicting no change. Against internal photoemission, the conduction edges of insulators other than silica lay 0.5 eV too low on silicon, on average, and 0.5 eV too high on germanium. Barriers for holes were 0.7 eV too high on average, and Al₂O₃'s and HfO₂'s on silicon 0.9 to 2.3 eV too high. Nine of the alloy channels weren't compared, SiGe among them. The channel's gap, which the barrier for electrons subtracts, is unchecked, as are the density, the permittivity and the bonds.", "properties": {}}, "caveats": ["The potential feels no long-range field, and it sets where the ions near the interface end up, and so the interface's dipole. Melting eight pairs again in r²SCAN moved their mean barriers by up to 0.7 eV, and the standard errors leave that out.", "A stack has a gap if r²SCAN gives it over 0.3 eV at its one k-point. The others are averaged in, and the mean is unsound if they are the majority.", "By our own rule, a cell is partly crystallised if its cations' strongest Bragg peak is over half a perfect crystal's. Glassy ones have 0.15 to 0.4 of it, and some lie between.", "The hybrid's gaps of these glasses can miss those of real films by about 2 eV either way. Silica's is 9.9 eV against a measured 8.9 (Afanas'ev and Stesmans, 2000)."], "against_photoemission": "This very pair wasn't compared. In the check's HfO₂ on InGaAs₂, the insulator's conduction edge over the channel's valence edge is within 0.1 eV of one group's measured value, and the barrier for holes is 0.55 eV above what follows from that group's gap of the insulator. This design may miss by another amount.", "this_stack": {"electron_barrier_ev": 3.563, "hole_barrier_ev": 2.461, "r2scan_gap_at_one_k_point_ev": 1.271}, "mean_of_all_stacks": {"electron_barrier_ev": 3.281, "hole_barrier_ev": 2.743, "percent_with_a_gap": 100.0}, "partly_crystallised": false, "strongest_bragg_peak_of_the_cations": 0.178, "mean_atom_of_the_channel_faces": {"bonds_to_insulator_anions": 2.125, "bonds_to_insulator_cations": 0.0, "bonds_along_the_face": 0.0, "share_with_under_four_bonds": 0.125}, "largest_force_left_ev_angstrom": 0.181, "quench_ps": 14.4, "structure_from_learned_potential": {"lattice_angstrom": [[11.782, 0.0, 0.0], [0.0, 11.782, 0.0], [0.0, 0.0, 31.064]], "sites_fractional": [["Ga", 0.9986, 0.9681, 0.4731], ["In", 0.3013, 0.2753, 0.4807], ["Ga", 0.0128, 0.517, 0.4696], ["In", 0.28, 0.7895, 0.4854], ["Ga", 0.5115, 0.9855, 0.4726], ["In", 0.7934, 0.2915, 0.462], ["Ga", 0.4979, 0.5009, 0.4633], ["In", 0.7302, 0.7037, 0.4705], ["As", 0.132, 0.3728, 0.4326], ["As", 0.3958, 0.1248, 0.4293], ["As", 0.1331, 0.8736, 0.426], ["As", 0.376, 0.6389, 0.429], ["As", 0.6177, 0.3717, 0.4215], ["As", 0.895, 0.1185, 0.4283], ["As", 0.6243, 0.8636, 0.4262], ["As", 0.8921, 0.6287, 0.4221], ["Ga", 0.009, 0.2514, 0.3811], ["In", 0.2558, 0.0079, 0.3794], ["Ga", 0.0081, 0.7572, 0.3781], ["In", 0.2492, 0.5026, 0.3804], ["Ga", 0.5007, 0.2443, 0.3776], ["In", 0.7519, 0.0018, 0.3798], ["Ga", 0.499, 0.7506, 0.3791], ["In", 0.7543, 0.504, 0.3765], ["As", 0.1151, 0.125, 0.3319], ["As", 0.385, 0.375, 0.3319], ["As", 0.1151, 0.625, 0.3319], ["As", 0.385, 0.875, 0.3319], ["As", 0.6151, 0.125, 0.3319], ["As", 0.885, 0.375, 0.3319], ["As", 0.6151, 0.625, 0.3319], ["As", 0.885, 0.875, 0.3319], ["Ga", 0.0, 0.0, 0.2844], ["In", 0.25, 0.25, 0.2844], ["Ga", 0.0, 0.5, 0.2844], ["In", 0.25, 0.75, 0.2844], ["Ga", 0.5, 0.0, 0.2844], ["In", 0.75, 0.25, 0.2844], ["Ga", 0.5, 0.5, 0.2844], ["In", 0.75, 0.75, 0.2844], ["As", 0.1151, 0.375, 0.237], ["As", 0.385, 0.125, 0.237], ["As", 0.1151, 0.875, 0.237], ["As", 0.385, 0.625, 0.237], ["As", 0.6151, 0.375, 0.237], ["As", 0.885, 0.125, 0.237], ["As", 0.6151, 0.875, 0.237], ["As", 0.885, 0.625, 0.237], ["Ga", 0.0, 0.25, 0.1896], ["In", 0.25, 0.0, 0.1896], ["Ga", 0.0, 0.75, 0.1896], ["In", 0.25, 0.5, 0.1896], ["Ga", 0.5, 0.25, 0.1896], ["In", 0.75, 0.0, 0.1896], ["Ga", 0.5, 0.75, 0.1896], ["In", 0.75, 0.5, 0.1896], ["As", 0.1151, 0.125, 0.1422], ["As", 0.385, 0.375, 0.1422], ["As", 0.1151, 0.625, 0.1422], ["As", 0.385, 0.875, 0.1422], ["As", 0.6151, 0.125, 0.1422], ["As", 0.885, 0.375, 0.1422], ["As", 0.6151, 0.625, 0.1422], ["As", 0.885, 0.875, 0.1422], ["Ga", 0.9891, 0.0067, 0.0951], ["In", 0.2475, 0.2535, 0.095], ["Ga", 0.9999, 0.5078, 0.0934], ["In", 0.2501, 0.7525, 0.0936], ["Ga", 0.4991, 0.9991, 0.0952], ["In", 0.7534, 0.2477, 0.0936], ["Ga", 0.503, 0.4993, 0.0955], ["In", 0.7652, 0.7434, 0.091], ["As", 0.1253, 0.3871, 0.0452], ["As", 0.38, 0.1247, 0.0479], ["As", 0.1117, 0.8888, 0.0512], ["As", 0.392, 0.6232, 0.0447], ["As", 0.6234, 0.3818, 0.047], ["As", 0.8729, 0.122, 0.0408], ["As", 0.6316, 0.8983, 0.0476], ["As", 0.8945, 0.6146, 0.0408], ["Ga", 0.9901, 0.2673, 0.004], ["In", 0.2057, 0.0442, 0.0043], ["Ga", 0.0175, 0.7625, 0.0004], ["In", 0.2953, 0.4674, 0.9949], ["Ga", 0.5043, 0.2498, 0.0067], ["In", 0.72, 0.0315, 0.9803], ["Ga", 0.5525, 0.7317, 0.0165], ["In", 0.7232, 0.4941, 0.9835], ["O", 0.5027, 0.037, 0.9014], ["O", 0.3377, 0.8292, 0.5931], ["Hf", 0.209, 0.6968, 0.7419], ["O", 0.58, 0.4215, 0.5687], ["Be", 0.0434, 0.756, 0.5231], ["Be", 0.5423, 0.13, 0.5514], ["Hf", 0.1931, 0.4343, 0.8832], ["Be", 0.2929, 0.5305, 0.6303], ["O", 0.6213, 0.5849, 0.6223], ["O", 0.1939, 0.0159, 0.6786], ["Hf", 0.9545, 0.7723, 0.6528], ["O", 0.0192, 0.2453, 0.7536], ["O", 0.8575, 0.1578, 0.8063], ["O", 0.8234, 0.3398, 0.8796], ["Be", 0.6789, 0.2975, 0.6916], ["Hf", 0.7044, 0.2978, 0.6034], ["O", 0.4722, 0.6895, 0.5581], ["O", 0.2477, 0.5921, 0.8545], ["Hf", 0.1525, 0.9491, 0.8207], ["O", 0.1494, 0.3566, 0.8285], ["O", 0.5399, 0.5297, 0.7702], ["Hf", 0.6452, 0.9582, 0.8792], ["O", 0.3754, 0.3935, 0.8443], ["O", 0.325, 0.5818, 0.76], ["O", 0.6127, 0.4756, 0.9261], ["Be", 0.5061, 0.8121, 0.7981], ["O", 0.2718, 0.8291, 0.7101], ["Hf", 0.6123, 0.6003, 0.5583], ["Hf", 0.752, 0.7042, 0.8325], ["O", 0.4284, 0.202, 0.6355], ["O", 0.8732, 0.763, 0.8825], ["Be", 0.7032, 0.0417, 0.5465], ["Hf", 0.8244, 0.1764, 0.8698], ["Hf", 0.9079, 0.2808, 0.7003], ["O", 0.8902, 0.4382, 0.7986], ["O", 0.0764, 0.3467, 0.919], ["O", 0.6153, 0.5709, 0.492], ["Hf", 0.9126, 0.6197, 0.7465], ["Hf", 0.7214, 0.4348, 0.7914], ["O", 0.6601, 0.6694, 0.9828], ["O", 0.6725, 0.9171, 0.5725], ["O", 0.7453, 0.5854, 0.7574], ["Hf", 0.9224, 0.4318, 0.9154], ["Hf", 0.0817, 0.66, 0.8375], ["O", 0.0452, 0.0572, 0.5171], ["O", 0.8389, 0.3535, 0.5725], ["O", 0.0888, 0.5743, 0.7819], ["Hf", 0.4224, 0.5281, 0.7083], ["O", 0.2454, 0.9913, 0.769], ["O", 0.859, 0.7139, 0.6987], ["O", 0.5985, 0.063, 0.511], ["Be", 0.9073, 0.4127, 0.539], ["Hf", 0.4685, 0.3981, 0.9095], ["O", 0.6617, 0.7054, 0.8879], ["Be", 0.4309, 0.0092, 0.8572], ["O", 0.2072, 0.0102, 0.9367], ["O", 0.687, 0.5403, 0.8417], ["O", 0.8347, 0.5683, 0.9368], ["Be", 0.9446, 0.1377, 0.7694], ["O", 0.6367, 0.7609, 0.7817], ["Be", 0.9471, 0.0588, 0.5552], ["O", 0.8084, 0.8026, 0.6202], ["O", 0.4212, 0.3487, 0.9707], ["O", 0.2573, 0.2304, 0.7705], ["O", 0.6664, 0.1054, 0.8386], ["O", 0.4534, 0.2333, 0.5476], ["O", 0.9591, 0.9384, 0.6799], ["O", 0.8294, 0.0198, 0.5332], ["O", 0.3092, 0.5078, 0.9278], ["O", 0.0287, 0.0315, 0.762], ["O", 0.583, 0.1555, 0.9703], ["O", 0.8538, 0.1202, 0.7275], ["Hf", 0.7061, 0.1541, 0.7685], ["O", 0.0175, 0.6123, 0.6334], ["Hf", 0.1636, 0.1113, 0.7345], ["Be", 0.6198, 0.642, 0.7489], ["Hf", 0.8496, 0.8502, 0.5568], ["O", 0.4016, 0.3632, 0.7231], ["O", 0.901, 0.8223, 0.9697], ["Be", 0.9112, 0.9842, 0.7271], ["Be", 0.3417, 0.927, 0.7397], ["O", 0.9751, 0.9344, 0.8363], ["O", 0.2323, 0.1871, 0.5318], ["Hf", 0.3344, 0.1523, 0.5867], ["O", 0.9902, 0.1565, 0.5885], ["Be", 0.8706, 0.9203, 0.8075], ["O", 0.2632, 0.5837, 0.6816], ["Be", 0.6135, 0.5749, 0.8873], ["Hf", 0.0961, 0.5069, 0.6785], ["O", 0.974, 0.1399, 0.8934], ["O", 0.7613, 0.3325, 0.7336], ["O", 0.6873, 0.8888, 0.9375], ["Hf", 0.4172, 0.5541, 0.8149], ["Be", 0.6884, 0.8489, 0.6164], ["Be", 0.2075, 0.8739, 0.5848], ["O", 0.1782, 0.109, 0.8486], ["Hf", 0.4417, 0.2023, 0.6968], ["Hf", 0.0562, 0.0243, 0.6349], ["O", 0.1331, 0.8504, 0.6328], ["O", 0.8868, 0.4234, 0.4906], ["O", 0.4379, 0.1318, 0.8304], ["Be", 0.2692, 0.3253, 0.7323], ["O", 0.6129, 0.3702, 0.6542], ["O", 0.7376, 0.0873, 0.9143], ["O", 0.3017, 0.9188, 0.8574], ["Be", 0.4854, 0.3581, 0.5414], ["Hf", 0.3008, 0.2289, 0.8323], ["O", 0.4191, 0.4079, 0.5016], ["Be", 0.398, 0.8113, 0.8579], ["O", 0.4731, 0.5629, 0.879], ["O", 0.9569, 0.4659, 0.7201], ["O", 0.259, 0.2274, 0.6951], ["Be", 0.5513, 0.1484, 0.9213], ["O", 0.7502, 0.8885, 0.8295], ["Hf", 0.222, 0.8446, 0.9197], ["Hf", 0.7799, 0.7411, 0.9386], ["Be", 0.7084, 0.8907, 0.7744], ["Be", 0.5491, 0.4689, 0.6306], ["Hf", 0.4923, 0.873, 0.5721], ["Be", 0.3532, 0.7027, 0.5817], ["O", 0.6308, 0.2877, 0.8041], ["O", 0.9882, 0.3721, 0.6518], ["O", 0.4575, 0.0349, 0.5768], ["O", 0.5734, 0.8009, 0.6292], ["O", 0.0401, 0.5336, 0.879], ["O", 0.6052, 0.201, 0.7143], ["O", 0.7843, 0.2484, 0.6566], ["Be", 0.3513, 0.618, 0.897], ["Hf", 0.1285, 0.1695, 0.9125], ["Hf", 0.0487, 0.314, 0.5985], ["O", 0.4221, 0.4959, 0.6419], ["O", 0.4493, 0.8749, 0.7604], ["O", 0.158, 0.7826, 0.7952], ["O", 0.945, 0.8347, 0.499], ["Be", 0.5643, 0.2003, 0.8414], ["O", 0.1949, 0.234, 0.6143], ["O", 0.2663, 0.6128, 0.5883], ["O", 0.102, 0.1743, 0.9779], ["O", 0.079, 0.6214, 0.5067], ["O", 0.8915, 0.3584, 0.9726], ["O", 0.1668, 0.4098, 0.728], ["O", 0.8396, 0.9096, 0.7598], ["O", 0.6626, 0.156, 0.5748], ["O", 0.0514, 0.1711, 0.6756], ["O", 0.4197, 0.0449, 0.7184], ["Hf", 0.0973, 0.5934, 0.5762], ["O", 0.3578, 0.7501, 0.9047], ["Be", 0.1719, 0.2192, 0.6615], ["O", 0.0321, 0.4391, 0.554], ["O", 0.7358, 0.7107, 0.5384], ["O", 0.2687, 0.2715, 0.8975], ["Be", 0.5124, 0.9793, 0.7452], ["O", 0.4279, 0.8827, 0.5069], ["O", 0.1697, 0.8054, 0.5383], ["Be", 0.1531, 0.0843, 0.5411], ["O", 0.9629, 0.9477, 0.5886], ["O", 0.066, 0.6736, 0.7089], ["O", 0.1471, 0.7584, 0.9649], ["Be", 0.5858, 0.6828, 0.6543], ["O", 0.0989, 0.8108, 0.8767], ["O", 0.9799, 0.7254, 0.5677], ["O", 0.5435, 0.2548, 0.8899], ["O", 0.2009, 0.0177, 0.5821], ["Hf", 0.0507, 0.4012, 0.7795], ["Be", 0.2099, 0.8868, 0.6726], ["O", 0.636, 0.9987, 0.7589], ["O", 0.4245, 0.7206, 0.8209], ["O", 0.1718, 0.4554, 0.6215], ["O", 0.5541, 0.6446, 0.7011], ["O", 0.9165, 0.6898, 0.8078], ["Be", 0.9672, 0.8474, 0.873], ["O", 0.5097, 0.8954, 0.8439]]}, "structure_after_r2scan": {"lattice_angstrom": [[11.782, 0.0, 0.0], [0.0, 11.782, 0.0], [0.0, 0.0, 31.064]], "sites_fractional": [["Ga", 0.9903, 0.9642, 0.4729], ["In", 0.2859, 0.2712, 0.4858], ["Ga", 0.0019, 0.5122, 0.4696], ["In", 0.27, 0.784, 0.4859], ["Ga", 0.5014, 0.9793, 0.4726], ["In", 0.7828, 0.2836, 0.468], ["Ga", 0.4889, 0.4936, 0.4645], ["In", 0.7205, 0.6955, 0.4727], ["As", 0.1255, 0.3696, 0.4334], ["As", 0.3845, 0.1228, 0.4319], ["As", 0.1265, 0.8685, 0.4265], ["As", 0.3723, 0.636, 0.4298], ["As", 0.6119, 0.3646, 0.4236], ["As", 0.8887, 0.118, 0.429], ["As", 0.6194, 0.8586, 0.4273], ["As", 0.883, 0.6267, 0.4226], ["Ga", 0.0049, 0.2494, 0.3816], ["In", 0.2513, 0.0037, 0.3801], ["Ga", 0.003, 0.7529, 0.3784], ["In", 0.2462, 0.4991, 0.3814], ["Ga", 0.4949, 0.2397, 0.3789], ["In", 0.7479, 0.9982, 0.3808], ["Ga", 0.496, 0.7472, 0.3794], ["In", 0.7481, 0.4973, 0.3776], ["As", 0.1151, 0.125, 0.3319], ["As", 0.385, 0.375, 0.3319], ["As", 0.1151, 0.625, 0.3319], ["As", 0.385, 0.875, 0.3319], ["As", 0.6151, 0.125, 0.3319], ["As", 0.885, 0.375, 0.3319], ["As", 0.6151, 0.625, 0.3319], ["As", 0.885, 0.875, 0.3319], ["Ga", 0.0, 0.0, 0.2844], ["In", 0.25, 0.25, 0.2844], ["Ga", 0.0, 0.5, 0.2844], ["In", 0.25, 0.75, 0.2844], ["Ga", 0.5, 0.0, 0.2844], ["In", 0.75, 0.25, 0.2844], ["Ga", 0.5, 0.5, 0.2844], ["In", 0.75, 0.75, 0.2844], ["As", 0.1151, 0.375, 0.237], ["As", 0.385, 0.125, 0.237], ["As", 0.1151, 0.875, 0.237], ["As", 0.385, 0.625, 0.237], ["As", 0.6151, 0.375, 0.237], ["As", 0.885, 0.125, 0.237], ["As", 0.6151, 0.875, 0.237], ["As", 0.885, 0.625, 0.237], ["Ga", 0.0, 0.25, 0.1896], ["In", 0.25, 0.0, 0.1896], ["Ga", 0.0, 0.75, 0.1896], ["In", 0.25, 0.5, 0.1896], ["Ga", 0.5, 0.25, 0.1896], ["In", 0.75, 0.0, 0.1896], ["Ga", 0.5, 0.75, 0.1896], ["In", 0.75, 0.5, 0.1896], ["As", 0.1151, 0.125, 0.1422], ["As", 0.385, 0.375, 0.1422], ["As", 0.1151, 0.625, 0.1422], ["As", 0.385, 0.875, 0.1422], ["As", 0.6151, 0.125, 0.1422], ["As", 0.885, 0.375, 0.1422], ["As", 0.6151, 0.625, 0.1422], ["As", 0.885, 0.875, 0.1422], ["Ga", 0.9882, 0.007, 0.0948], ["In", 0.2458, 0.254, 0.0947], ["Ga", 0.9986, 0.507, 0.0932], ["In", 0.2486, 0.7526, 0.0936], ["Ga", 0.4978, 0.9995, 0.0952], ["In", 0.7526, 0.2476, 0.0932], ["Ga", 0.5011, 0.4995, 0.095], ["In", 0.764, 0.7431, 0.091], ["As", 0.1195, 0.3851, 0.0449], ["As", 0.3731, 0.1187, 0.0482], ["As", 0.1054, 0.8827, 0.0514], ["As", 0.3864, 0.6209, 0.0447], ["As", 0.6163, 0.3764, 0.0474], ["As", 0.8672, 0.116, 0.0411], ["As", 0.6286, 0.8951, 0.0477], ["As", 0.8864, 0.6091, 0.041], ["Ga", 0.982, 0.2635, 0.0045], ["In", 0.1978, 0.0383, 0.0049], ["Ga", 0.0072, 0.7561, 0.0006], ["In", 0.2888, 0.4634, 0.9954], ["Ga", 0.4964, 0.2436, 0.0072], ["In", 0.7104, 0.0226, 0.9799], ["Ga", 0.5473, 0.7287, 0.0168], ["In", 0.7135, 0.4831, 0.9831], ["O", 0.4893, 0.0256, 0.903], ["O", 0.3278, 0.8255, 0.5938], ["Hf", 0.1884, 0.6822, 0.7416], ["O", 0.5537, 0.4133, 0.5728], ["Be", 0.031, 0.7532, 0.5231], ["Be", 0.5253, 0.1226, 0.5509], ["Hf", 0.1795, 0.4253, 0.8838], ["Be", 0.2825, 0.526, 0.6304], ["O", 0.6105, 0.5744, 0.6239], ["O", 0.1908, 0.996, 0.679], ["Hf", 0.9381, 0.7545, 0.6545], ["O", 0.9954, 0.2386, 0.755], ["O", 0.844, 0.1393, 0.8064], ["O", 0.8139, 0.3286, 0.878], ["Be", 0.6688, 0.2867, 0.692], ["Hf", 0.6829, 0.2933, 0.6039], ["O", 0.4623, 0.6823, 0.5595], ["O", 0.2325, 0.5816, 0.8542], ["Hf", 0.1343, 0.9405, 0.8203], ["O", 0.1334, 0.3449, 0.8299], ["O", 0.5225, 0.5196, 0.7712], ["Hf", 0.6309, 0.9476, 0.8794], ["O", 0.3597, 0.3835, 0.8456], ["O", 0.3083, 0.5726, 0.7602], ["O", 0.6009, 0.4663, 0.9268], ["Be", 0.4932, 0.8, 0.7984], ["O", 0.2613, 0.81, 0.7102], ["Hf", 0.6021, 0.5919, 0.5602], ["Hf", 0.7388, 0.693, 0.8331], ["O", 0.4198, 0.1899, 0.6356], ["O", 0.8617, 0.7508, 0.8825], ["Be", 0.6889, 0.038, 0.5479], ["Hf", 0.8129, 0.1643, 0.8697], ["Hf", 0.9008, 0.2642, 0.6988], ["O", 0.8785, 0.4363, 0.7957], ["O", 0.0632, 0.3383, 0.9205], ["O", 0.6062, 0.5612, 0.4944], ["Hf", 0.8958, 0.598, 0.7458], ["Hf", 0.7088, 0.4223, 0.7916], ["O", 0.6539, 0.6598, 0.985], ["O", 0.6602, 0.9126, 0.5742], ["O", 0.7273, 0.5689, 0.7562], ["Hf", 0.9105, 0.4216, 0.9149], ["Hf", 0.0639, 0.65, 0.8368], ["O", 0.0343, 0.0526, 0.5169], ["O", 0.7957, 0.3654, 0.5676], ["O", 0.073, 0.5622, 0.7815], ["Hf", 0.4078, 0.5178, 0.7093], ["O", 0.2404, 0.969, 0.7702], ["O", 0.8389, 0.6936, 0.6979], ["O", 0.586, 0.0569, 0.5117], ["Be", 0.8888, 0.4141, 0.5407], ["Hf", 0.4563, 0.3888, 0.9097], ["O", 0.6498, 0.6934, 0.8889], ["Be", 0.4156, 0.9972, 0.8585], ["O", 0.193, 0.0003, 0.9381], ["O", 0.6757, 0.528, 0.8421], ["O", 0.8253, 0.559, 0.9374], ["Be", 0.9366, 0.1234, 0.7704], ["O", 0.6234, 0.7477, 0.7828], ["Be", 0.9359, 0.0529, 0.5548], ["O", 0.7966, 0.7968, 0.6211], ["O", 0.4126, 0.3437, 0.972], ["O", 0.2432, 0.2181, 0.7727], ["O", 0.6522, 0.094, 0.8399], ["O", 0.4311, 0.2253, 0.5458], ["O", 0.9469, 0.9203, 0.6807], ["O", 0.8156, 0.0193, 0.5352], ["O", 0.2975, 0.4995, 0.9283], ["O", 0.0373, 0.0331, 0.7722], ["O", 0.5727, 0.147, 0.971], ["O", 0.8447, 0.1007, 0.7272], ["Hf", 0.694, 0.1436, 0.7684], ["O", 0.0055, 0.5963, 0.6326], ["Hf", 0.1658, 0.0897, 0.7351], ["Be", 0.6038, 0.6287, 0.7492], ["Hf", 0.8378, 0.8482, 0.5582], ["O", 0.3878, 0.353, 0.7248], ["O", 0.8878, 0.8148, 0.9712], ["Be", 0.8759, 0.9675, 0.721], ["Be", 0.3299, 0.9041, 0.7404], ["O", 0.9578, 0.9228, 0.8367], ["O", 0.1952, 0.2173, 0.5421], ["Hf", 0.3211, 0.1424, 0.5887], ["O", 0.0027, 0.1513, 0.584], ["Be", 0.8554, 0.911, 0.807], ["O", 0.2456, 0.5705, 0.6817], ["Be", 0.6016, 0.5637, 0.8872], ["Hf", 0.0854, 0.4894, 0.6762], ["O", 0.9602, 0.1302, 0.8956], ["O", 0.7515, 0.3134, 0.7351], ["O", 0.6751, 0.8784, 0.9381], ["Hf", 0.3984, 0.545, 0.8154], ["Be", 0.6754, 0.8398, 0.6171], ["Be", 0.1977, 0.8669, 0.5838], ["O", 0.1677, 0.0971, 0.8518], ["Hf", 0.4304, 0.1954, 0.697], ["Hf", 0.0531, 0.0104, 0.6361], ["O", 0.1234, 0.8385, 0.632], ["O", 0.8809, 0.4189, 0.4914], ["O", 0.4239, 0.1201, 0.8322], ["Be", 0.2563, 0.3119, 0.7338], ["O", 0.5957, 0.3614, 0.6568], ["O", 0.7276, 0.0756, 0.9146], ["O", 0.2899, 0.9093, 0.8591], ["Be", 0.4662, 0.3521, 0.5426], ["Hf", 0.2871, 0.2172, 0.8342], ["O", 0.404, 0.4059, 0.5031], ["Be", 0.3835, 0.8018, 0.8585], ["O", 0.4609, 0.5528, 0.8791], ["O", 0.9432, 0.4475, 0.7155], ["O", 0.2441, 0.2168, 0.6974], ["Be", 0.5362, 0.1382, 0.9223], ["O", 0.736, 0.8778, 0.8294], ["Hf", 0.2094, 0.8357, 0.9191], ["Hf", 0.7692, 0.7315, 0.9389], ["Be", 0.6932, 0.8788, 0.775], ["Be", 0.534, 0.4595, 0.6307], ["Hf", 0.4827, 0.8664, 0.5719], ["Be", 0.3436, 0.6986, 0.5829], ["O", 0.6169, 0.2751, 0.8047], ["O", 0.0103, 0.3349, 0.6512], ["O", 0.4437, 0.0273, 0.5762], ["O", 0.562, 0.7909, 0.6304], ["O", 0.0257, 0.5244, 0.8796], ["O", 0.5941, 0.1887, 0.7138], ["O", 0.7735, 0.2455, 0.6557], ["Be", 0.3398, 0.608, 0.8976], ["Hf", 0.1159, 0.1595, 0.9138], ["Hf", 0.0766, 0.307, 0.592], ["O", 0.4088, 0.49, 0.6432], ["O", 0.4415, 0.8613, 0.7591], ["O", 0.1399, 0.7712, 0.7948], ["O", 0.9339, 0.833, 0.5003], ["Be", 0.5507, 0.188, 0.8421], ["O", 0.1902, 0.2098, 0.6227], ["O", 0.2545, 0.6118, 0.5903], ["O", 0.0941, 0.1686, 0.9797], ["O", 0.0662, 0.6179, 0.5069], ["O", 0.8796, 0.3517, 0.9733], ["O", 0.1548, 0.3984, 0.7288], ["O", 0.825, 0.8969, 0.7591], ["O", 0.6432, 0.1509, 0.5757], ["O", 0.038, 0.1429, 0.6817], ["O", 0.4066, 0.0401, 0.7203], ["Hf", 0.0856, 0.5938, 0.5752], ["O", 0.3448, 0.739, 0.9054], ["Be", 0.1435, 0.2188, 0.6672], ["O", 0.0108, 0.44, 0.5578], ["O", 0.7243, 0.7055, 0.5406], ["O", 0.2547, 0.2633, 0.8992], ["Be", 0.4992, 0.97, 0.7452], ["O", 0.4198, 0.8743, 0.5071], ["O", 0.1593, 0.7967, 0.5389], ["Be", 0.1163, 0.0997, 0.5502], ["O", 0.9493, 0.9477, 0.5901], ["O", 0.0463, 0.6576, 0.7084], ["O", 0.1349, 0.7501, 0.9649], ["Be", 0.5738, 0.6731, 0.6555], ["O", 0.085, 0.8011, 0.8766], ["O", 0.9683, 0.7231, 0.5686], ["O", 0.5294, 0.244, 0.8908], ["O", 0.1889, 0.0123, 0.5819], ["Hf", 0.0404, 0.3876, 0.7793], ["Be", 0.2051, 0.8684, 0.6712], ["O", 0.6231, 0.988, 0.759], ["O", 0.4089, 0.7113, 0.8214], ["O", 0.172, 0.4434, 0.6187], ["O", 0.5392, 0.6344, 0.702], ["O", 0.9, 0.6768, 0.8064], ["Be", 0.9539, 0.837, 0.8732], ["O", 0.4962, 0.8842, 0.8444]]}, "definitions": "The barrier for holes is the channel's valence edge less the insulator's, and that for electrons is the insulator's conduction edge less the channel's. By our own rule, the glass's valence edge passes over one filled level for every 20 anions, which in oxides usually puts it 0.2 to 0.7 eV under the highest, and with nitrogen can put it further. Its conduction edge passes over up to as many empty levels that are spread over fewer than ten atoms.", "run_times": ["r²SCAN and HSE06 on the channel's crystal in our DFT code (8 atoms): 279 s on 16 vCPUs (AMD EPYC).", "melt, quench and vibrations of the glass with PET-MAD, 6 runs (115 atoms): 3,082 to 3,896 s each on 4 vCPUs (AMD EPYC).", "r²SCAN relaxation of the glass in our DFT code, 6 runs (115 atoms): 161 to 520 s each on 16 vCPUs (AMD EPYC, Intel Xeon).", "levels of the glass in our DFT code, once with HSE06 and twice with dielectric-dependent PBE0, 6 runs (115 atoms): 367 to 739 s each on 16 vCPUs (AMD EPYC, Intel Xeon).", "melt and quench of the insulator on the channel with PET-MAD, 10 runs (260 atoms): 1,056 to 2,362 s each on 16 vCPUs (AMD EPYC).", "r²SCAN relaxation of the stack in our DFT code, 10 runs (260 atoms): 331 to 962 s each on 16 vCPUs (AMD EPYC, Intel Xeon)."]}